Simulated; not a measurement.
{"formula": "LiCoPdO4", "space_group": "Imma", "property": "band gap", "method": {"name": "HSE06, without phonons or spin–orbit coupling, but for the values that name the coupling", "program": "dft", "known_error": "In our tests on eight compounds of Cr, Fe, Co or Ni without moments, HSE06's gap was always wider than the measured one, by 0.5 to 2.3 eV, about as much as it lay above plain r²SCAN's."}, "notes": ["If this gap lies between the filled and the empty d levels of Co, HSE06 may overstate it, since in pyrite it sets such levels over 1 eV farther apart than GW does (Zhang and Jiang, 2021, Front. Chem. 9, 747972).", "Coordinates of k are in the reciprocal axes of the conventional cell."], "values": {"band_gap_eV": 2.79, "gap_type": "direct", "valence_top_at": "zone-boundary point k = (0, 0, 1)", "conduction_bottom_at": "zone-boundary point k = (0, 0, 1)", "least_direct_gap_eV": 2.79, "band_gap_with_spin_orbit_eV": 2.8}, "structure": {"cell": {"a": 5.681, "b": 5.96, "c": 8.25}, "sites": [["Li", "4e", 0, 0.25, 0.6331], ["Co", "4c", 0.25, 0.25, 0.25], ["Pd", "4a", 0, 0, 0], ["O", "8h", 0, 0.0343, 0.2417], ["O", "8i", 0.2336, 0.25, 0.0181]], "relaxed_in": "r²SCAN+U (U = 2.3 eV on Co)", "starting_structure": "a guess, made by putting other elements into another crystal's structure, and relaxing or resizing it with learned potentials"}, "ground_state": {"method": "r²SCAN+U", "program": "dft", "energy_above_hull_meV_per_atom": 0, "band_gap_eV": 1.71, "magnetic_order": "none"}, "notes_on_the_results": {"notes": ["The gap with spin–orbit coupling is HSE06's, plus the 0.01 eV that the coupling adds to the gap in r²SCAN on this structure."]}, "run_times": {"this_property": ["HSE06 single point with band energies (14 atoms, 4×4×4 k-mesh, bands at 1 k-point): 24 s on 16 vCPUs (Intel Xeon).", "r²SCAN single point, 2 runs (14 atoms): 6 s (4×4×4 k-mesh) and 14 s (300 k-points) on 4 vCPUs (Intel Xeon).", "r²SCAN single point with band energies (14 atoms, 192 k-points, bands at 176 k-points): 10 s on 16 vCPUs (Intel Xeon).", "r²SCAN single point with band energies (14 atoms, 192 k-points, bands at 4 k-points): 10 s on 4 vCPUs (Intel Xeon).", "r²SCAN+SOC single point with band energies (14 atoms, 5×5×5 k-mesh, with a search for the band edges over many further k-points): 10 s on 16 vCPUs (AMD EPYC).", "Together these used 14 vCPU-minutes.", "Of these, the runs added for a hybrid functional (methods run: HSE06) used 6.4 vCPU-minutes.", "Of these, the runs added for a study of the band edges with spin–orbit coupling (methods run: r²SCAN, r²SCAN+SOC) used 7.3 vCPU-minutes.", "A calculation may also rest on runs that weren't added for it."]}}